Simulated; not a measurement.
{"formula": "Cd4P2I3", "space_group": "Pbca", "property": "the gap in a hybrid made for molecules, with unscreened exchange at long range", "method": {"name": "a long-range corrected hybrid, starting from the crystal as relaxed in r²SCAN+rVV10", "program": "dft", "settings": {"hybrid": "CAM-B3LYP"}, "run_in": "CAM-B3LYP", "as_run": ["The DFT code calculated the crystal as relaxed in r²SCAN+rVV10, with no atom moved, in CAM-B3LYP, which has 19% exact exchange at short range and 65% at long range, with parameters fitted to molecules."], "in_general": "CAM-B3LYP (Yanai et al., 2004) and LC-ωPBE (Vydrov and Scuseria, 2006) lack a crystal's screening. Spin–orbit coupling and zero-point motion are left out. Allowing for those, in our tests CAM-B3LYP's gaps were 1 to 3 eV too wide in semiconductors and main-group oxides, and LC-ωPBE's 4 to 5, reaching 5 and 7 with partly filled d shells. CAM-B3LYP was within about 1 eV in alkali halides and alkaline-earth fluorides. The DFT code gives the levels and the moments. Our own scripts find the band edges, taking levels between the k-mesh's points from a like hybrid of shorter range.", "caveats": ["Spin–orbit coupling, which is left out, may narrow this gap. In our tests on 207 iodides, pooled over methods from PBE and r²SCAN to hybrids and G₀W₀, it took 0.2 eV off the gap in the median, and up to 0.5."]}, "notes": ["The DFT code calculated the crystal as relaxed in r²SCAN+rVV10, with no atom moved, in CAM-B3LYP, which has 19% exact exchange at short range and 65% at long range, with parameters fitted to molecules."], "structure": {"cell": {"a": 12.62, "b": 12.927, "c": 12.706}, "sites": [["Cd", "8c", 0.0418, 0.2142, 0.0709], ["Cd", "8c", 0.0879, 0.0614, 0.791], ["Cd", "8c", 0.0941, 0.516, 0.9288], ["Cd", "8c", 0.203, 0.5908, 0.5759], ["P", "8c", 0.0531, 0.5467, 0.4515], ["P", "8c", 0.0957, 0.1026, 0.5971], ["I", "8c", 0.0628, 0.7468, 0.6756], ["I", "8c", 0.1842, 0.0765, 0.2457], ["I", "8c", 0.2472, 0.6808, 0.9288]], "relaxed_in": "r²SCAN+rVV10", "starting_structure": "a measured one from the Crystallography Open Database"}, "values": {"band_gap_by_CAM-B3LYP_in_eV": 4.93}, "notes_on_the_results": {"notes": ["Band gap (CAM-B3LYP): 4.93 eV, direct, at Γ. Spin–orbit coupling, which is left out, may narrow this gap. In our tests on 207 iodides, pooled over methods from PBE and r²SCAN to hybrids and G₀W₀, it took 0.2 eV off the gap in the median, and up to 0.5. r²SCAN+rVV10's own gap is 1.98 eV, and direct."]}, "run_times": {"this_calculation": ["CAM-B3LYP single point (72 atoms, 2 k-points): 10 min on 32 vCPUs (AMD EPYC)."]}}